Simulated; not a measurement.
{"formula": "Sc2At2Cl", "space_group": "C2/m", "property": "relaxed structure and formation energy", "method": {"name": "r²SCAN+rVV10", "program": "our DFT code", "known_error": "On crystals of molecules or chains in our tests, it missed measured formation enthalpies by 0.07 eV per atom and volumes by 3% on average."}, "notes": ["A learned potential took the relaxation's first steps, and DFT finished it. No distortion of lower symmetry was looked for, except any that an order of spins or orbitals brings, so the crystal may be unstable against one.", "The values with spin–orbit coupling rest on a further run, with no atom moved. All the others leave it out. In our tests on six compounds, our DFT code and VASP differed by 0.01 eV per atom on average in the coupling's effect on the formation energy.", "The hull is built from a list of measured and predicted phases of these elements, in the same method. Most of those were relaxed by a learned potential and then loosely by DFT, which in a few left the potential's cell as it was.", "A label such as Sc1 counts that element's sites, in the structure's order.", "Nearly all the compounds of At from which the hull is built are copies of like elements' compounds, so a missing competing phase is likelier than usual.", "Spin–orbit coupling, left out unless a result names it, is strong in At. In our r²SCAN tests it raised four astatides' formation energies by 0.2 eV per At atom, lowered KAtF₄'s by as much, and narrowed the astatides' gaps by up to 0.9 eV.", "Astatine has no stable isotope, so this crystal is radioactive."], "caution": "Some of these results are doubtful; see the notes after them.", "structure": {"cell": {"a": 17.471, "b": 3.838, "c": 10.91, "beta": 116.17}, "sites": [["Sc", "4i", 0.0534, 0, 0.2331], ["Sc", "4i", 0.41, 0, -0.0153], ["At", "4i", 0.129, 0, 0.8264], ["At", "4i", 0.3834, 0, 0.5383], ["Cl", "4i", 0.1804, 0, 0.1868]], "relaxed_in": "r²SCAN+rVV10", "before_relaxation": {"source": "a guess, made by putting other elements into another crystal's structure, with its cell estimated from like compounds, by learned potentials and a fit to DFT's volumes", "space_group": "C2/m", "cell": {"a": 18.868, "b": 3.837, "c": 10.995, "beta": 111.06}, "sites": [["Sc", "4i", 0.061, 0, 0.2209], ["Sc", "4i", 0.4226, 0, 0.0152], ["At", "4i", 0.0957, 0, 0.777], ["At", "4i", 0.3723, 0, 0.5604], ["Cl", "4i", 0.1655, 0, 0.1311]]}}, "values": {"formation_energy_eV_per_atom": -1.304, "energy_above_hull_meV_per_atom": 9, "band_gap_eV": 0.62, "gap_is_direct": false, "least_direct_gap_eV": 1.0, "density_g_per_cm3": 5.52, "volume_Å3_per_atom": 32.83, "magnetic_order": "none", "formation_energy_with_spin_orbit_eV_per_atom": -1.224, "band_gap_with_spin_orbit_eV": 0.59, "least_direct_gap_with_spin_orbit_eV": 0.98, "dimensions_of_bonding": 1, "is_polar": false, "nearest_neighbours_Å": {"Sc–Cl": 2.48, "Sc–At": 2.95}, "neighbours": {"Sc1": "1 Cl at 2.48 Å, 3 At (2 at 2.95 and 1 at 2.96 Å) and 4 Sc (2 at 3.33 and 2 at 3.36 Å)", "Sc2": "2 Cl at 2.66 Å (92° apart), 5 Sc (1 at 3.01, 2 at 3.33 and 2 at 3.36 Å) and 2 At at 3.10 Å", "At1": "3 Sc (1 at 2.96 and 2 at 3.10 Å)", "At2": "2 Sc at 2.95 Å (81° apart)", "Cl": "3 Sc (1 at 2.48 and 2 at 2.66 Å)"}, "lowest_mixture_of_other_formulas": [{"formula": "Sc2At3", "space_group": "C2/m", "share_of_atoms": 0.667, "formation_energy_eV_per_atom": -0.928, "structure_is_by_analogy": true}, {"formula": "Sc2Cl3", "space_group": "Pbam", "share_of_atoms": 0.333, "formation_energy_eV_per_atom": -2.085, "structure_is_from": "our own calculations"}], "energy_above_that_mixture_meV_per_atom": 9}, "notes_on_the_results": {"notes": ["One compound that might be among its lowest competing phases, Sc₁₂At₂₅ (structure by analogy, space group P-1, with 74 atoms in its primitive cell), went uncalculated, so the energy above the hull may be too low.", "With a gap as narrow as this crystal's, r²SCAN+rVV10 can put the wrong valley lowest, as it does in Ge.", "The crystal's relaxation moved far from the starting structure.", "The strongest bonds, judged by their lengths, form chains, and the shortest contact between those is At–Cl at 3.90 Å.", "The formation energy is relative to hcp Sc (ferromagnetic in r²SCAN+rVV10, unlike the real metal; the moments lower that metal by about 40 meV per Sc atom), solid At₂ (a calculated form, as the solid has never been made) and Cl₂ molecules.", "No moments survive from a start with parallel spins.", "The band gap is indirect, from Γ to a point near k = (0.04, 0.45, 0.48). The least direct gap lies at a point near k = (0.04, 0.45, 0.48). Here k is in the reciprocal axes of the conventional cell.", "Spin–orbit coupling changes the gap by at most a third, and on average narrows the direct gaps by under a third of the least one, so the bands are taken not to be inverted by it.", "At its size, the gap in r²SCAN+rVV10 is typically 20 to 40% too narrow, by our tests, and can be under half the real one."]}, "run_times": {"relaxation_and_ground_state": ["The learned potential PET-MAD, first guess at the structure, which DFT may not use (10 atoms): 20 s on 4 vCPUs (AMD EPYC).", "Our DFT code, r²SCAN+rVV10 single point, 2 runs (10 atoms): 32 s (40 k-points) and 95 s (36 k-points, spin-polarised) on 4 vCPUs (Intel Xeon).", "Our DFT code, r²SCAN+rVV10 single point (10 atoms, 160 k-points): 22 s on 16 vCPUs (Intel Xeon).", "Our DFT code, r²SCAN+rVV10 relaxation, unconverged (10 atoms, 60 k-points, 30 steps): 3.9 min on 16 vCPUs (Intel Xeon).", "Our DFT code, r²SCAN+rVV10 relaxation, 2 runs (10 atoms): 27 s (120 k-points, 2 steps) and 2.4 min (60 k-points, 14 steps) on 16 vCPUs (Intel Xeon).", "Our DFT code, r²SCAN+rVV10 single point with band energies, 3 runs (10 atoms, 81 k-points): from 17 s (bands at 21 k-points) to 26 s (bands at 139 k-points) on 16 vCPUs (Intel Xeon), summing to 60 s.", "Our DFT code, r²SCAN+rVV10+SOC single point with band energies, 2 runs (10 atoms, 40 k-points): 74 s (bands at 12 k-points) and 18 min (with a search for the band edges over many further k-points) on 16 vCPUs (Intel Xeon).", "Together these used 7.4 vCPU-hours."]}}